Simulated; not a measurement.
{"series": "Substitutional Ni at the prismatic ⟨a⟩ edge dislocation in hcp elements", "what_changes": "the host", "about": "These values are gathered from the members' own records, and the series may have further members that aren't given here. A pair of members is compared in the methods that have both. The methods disagree on it if two put it in opposite orders, each by more than any stated margin, and it's otherwise too close to tell if one is within that margin. Signs are counted likewise. A percentage is null where the mean size is within the margin. Agreement between methods doesn't show that they're right.", "quantities": [{"quantity": "the binding energy at the best place found, in eV (positive for attraction)", "methods_and_checks": ["Plane-wave PAW DFT, on periodic arrays of dislocations 1 to 4 nm apart. PBEsol relaxed the structures, or RPBE those of Fe, Co and Ni, and the other methods are single points. This kind of calculation narrowly missed its check against measurements. r²SCAN gave 9 of 13 bindings within a factor of 1.5 (median error 18%), while H in Al, N in Fe, O in Ta and Ag in Al were 36 to 70% too weak. Differences between like cases had 13 of 16 signs right, but a median error of 53%, where 50% was allowed. That covers only the hosts Al, Fe, Ni, Cu, Ag, Ta and W."], "members": [{"member": "Ti"}, {"member": "Co", "note": "Its record lists doubts.", "RPBE": 0.04, "r²SCAN": -0.03}, {"member": "Zr"}, {"member": "Ru", "PBEsol": 0.7, "RPBE": 0.6}]}]}